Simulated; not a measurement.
{"formula": "Ca4CoO6", "space_group": "R-3c", "property": "refractive index and optical absorption", "method": {"name": "r²SCAN+U by independent particles, moved to HSE06's gap, without excitons, local fields, phonons or spin–orbit coupling", "program": "dft", "known_error": "We have no test on magnets, and in our tests on 54 other crystals with direct gaps over 1.2 eV, it missed the refractive index measured below the gap by 3% on average."}, "notes": ["In a magnet one shift for all transitions is crude, and those within an ion's own shell, which colour many such crystals, are missing.", "The onsets share the error of HSE06's gap. In our tests on 44 magnetic insulators of 3d metals, HSE06 missed the measured gap, mostly an edge of absorption, by 0.7 eV on average, and was usually too wide.", "The remaining notes are on the crystal's structure and ground state.", "In our tests on oxides, the gap in r²SCAN with a U missed measured ones by 0.5 eV on average, and was about as often too wide as too narrow.", "r²SCAN+U can choose the wrong magnetic order, or give one to a crystal that really has none."], "caution": "Some of these results are doubtful; see the notes after them.", "structure": {"cell": {"a": 9.114, "c": 11.065}, "sites": [["Ca", "6a", 0, 0, 0.25], ["Ca", "18e", 0.369, 0, 0.25], ["Co", "6b", 0, 0, 0], ["O", "36f", 0.0293, 0.1846, 0.4003]], "relaxed_in": "r²SCAN+U (U = 2.3 eV on Co)", "starting_structure": "a calculated one from the Alexandria database"}, "values": {"refractive_index_at_long_wavelengths": 2.14, "electronic_permittivity": 4.56, "refractive_index_at_589_nm": 2.26, "refractive_index_at_589_nm_by_polarisation": {"across c": 2.25, "along c": 2.27}, "birefringence_at_long_wavelengths": 0.028, "birefringence_at_589_nm": 0.035, "abbe_number": 10, "onset_of_direct_absorption_at_1_per_μm_eV": 3.17, "onset_above_band_gap_eV": 0.15, "onset_of_direct_absorption_at_10_per_μm_eV": 3.35, "direct_absorption_at_589_nm_per_μm": 0, "efficiency_of_an_ideal_solar_cell_0.5_μm_thick_by_direct_absorption_percent": 3.0}, "ground_state": {"method": "r²SCAN+U", "program": "dft", "energy_above_hull_meV_per_atom": 20, "magnetic_order": "antiferromagnetic"}, "notes_on_the_results": {"notes": ["Every transition is moved up by 1.21 eV, which makes the least direct gap 3.03 eV, as in HSE06. That is also its band gap, to within 0.02 eV.", "The transition across r²SCAN+U's least direct gap, at Γ, is forbidden or nearly so: its Kane energy 2|p|²/m is under 0.01 eV. The first transition at that point whose mean Kane energy is 1 eV or more lies 2.15 eV higher.", "The polarisations' onsets lie close together: their spread, from where one reaches 1 per μm to where all do, is 0.03 eV.", "Up to 10 eV, the mean ε₂, smoothed, has peaks of 4.6 at 4.1 eV, 3.1 at 5.9 eV and 3.4 at 7.2 eV.", "Sunlight (AM1.5G) offers 1.8 mA/cm² above the band gap of 3.02 eV, of which a film 500 nm thick on a mirror, with no reflection at its front, absorbs 1.2. With only the radiative loss of a perfect absorber with that gap, a film's efficiency would be 3.0%.", "The order of its spins splits polarisations that the given structure makes alike, so the spread of the onsets is unsure, and the birefringence may owe something to that order."]}, "run_times": {"this_property": ["HSE06 single point with band energies (22 atoms, 32 k-points, bands at 2 k-points, spin-polarised): 92 s on 16 vCPUs (AMD EPYC).", "r²SCAN+U single point with independent-particle optics, 2 runs (22 atoms, 128 k-points, spin-polarised): 1.8 min (1 k-point for the optics, 81 empty bands) and 30 min (111 empty bands) on 16 vCPUs (AMD EPYC).", "Together these used 9.0 vCPU-hours."]}}